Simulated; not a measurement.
{"formula": "BaSrMgWO6", "space_group": "F-43m", "property": "Seebeck coefficient against doping and temperature", "of": {"carriers": "holes"}, "method": {"name": "Boltzmann equation at a constant relaxation time, on HSE06's bands with spin–orbit coupling, as our own script fitted them to its levels and r²SCAN's", "program": "The DFT code and BoltzTraP2 26.3.1", "known_error": "In our only tests with gaps over 1 eV in r²SCAN, on three oxides and TiCoSb, whose gaps reach 2.2 eV, it fell short of all 14 measured coefficients, typically by a third."}, "notes": ["BoltzTraP2 interpolated the bands from 59 k-points that symmetry leaves distinct, and misses further points near the edges by about 1 meV.", "Each mass is that of one parabolic band with as many holes and the same conductivity or Seebeck coefficient.", "While one sign of carrier conducts, the coefficient depends on how the relaxation time changes with energy, and not on its length. The second set of values has scattering in proportion to the density of states, which in doped crystals missed measurements by more, nearly always falling short, and sometimes had the wrong sign.", "Doping only moves the Fermi level in the static crystal's bands, which is crude at 10²¹ per cm³. Phonon drag and polarons are left out, and whether the crystal can be so doped or so heated isn't calculated.", "The remaining notes are on the crystal's structure and ground state.", "In a wide-gap oxide of Ti, V, Nb, Ta, Mo or W, the gap in r²SCAN is typically 0 to 15% below the measured edge of absorption, by our tests."], "caution": "Some of these results are doubtful; see the notes after them.", "values": {"net_doping_per_cm3": [1e+18, 1e+19, 1e+20, 1e+21], "seebeck_coefficient_microvolt_per_K": {"300 K": [736, 538, 342, 159], "600 K": [814, 615, 417, 222], "900 K": [847, 649, 451, 253]}, "seebeck_coefficient_with_scattering_by_density_of_states_microvolt_per_K": {"300 K": [671, 473, 281, 125], "600 K": [780, 582, 385, 198], "900 K": [823, 625, 427, 232]}, "conductivity_over_relaxation_time_1e18_per_ohm_m_s": {"300 K": [0.014, 0.14, 1.4, 14], "600 K": [0.013, 0.13, 1.3, 13], "900 K": [0.012, 0.12, 1.2, 12]}, "fermi_level_below_the_valence_band_top_eV": {"300 K": [-0.15, -0.09, -0.03, 0.05], "600 K": [-0.36, -0.24, -0.12, 0.01], "900 K": [-0.59, -0.41, -0.23, -0.04]}, "conductivity_mass_in_electron_masses": {"300 K": [2.0, 2.0, 2.0, 2.1], "600 K": [2.1, 2.1, 2.2, 2.2], "900 K": [2.3, 2.3, 2.3, 2.3]}, "seebeck_mass_in_electron_masses": {"300 K": [6.5, 6.6, 6.6, 6.6], "600 K": [6.0, 6.0, 6.0, 5.8], "900 K": [5.2, 5.2, 5.2, 5.0]}, "highest_power_factor_over_relaxation_time_1e10_W_per_m_K2_s": {"300 K": 34, "600 K": 64, "900 K": 77}, "doping_at_that_power_factor_per_cm3": {"300 K": 1e+21, "600 K": 1e+21, "900 K": 1e+21}, "seebeck_coefficient_at_that_power_factor_microvolt_per_K": {"300 K": 159, "600 K": 222, "900 K": 253}, "gap_of_these_bands_eV": 4.32}, "structure": {"cell": {"a": 8.017}, "sites": [["Ba", "4a", 0, 0, 0], ["Sr", "4b", 0.5, 0.5, 0.5], ["Mg", "4c", 0.25, 0.25, 0.25], ["W", "4d", 0.75, 0.75, 0.75], ["O", "24g", 0.5101, 0.25, 0.25]], "relaxed_in": "r²SCAN", "starting_structure": "a calculated one from the Materials Project"}, "ground_state": {"method": "r²SCAN", "program": "dft", "energy_above_hull_meV_per_atom": 11, "magnetic_order": "none"}, "notes_on_the_results": {"notes": ["The bands are r²SCAN's, corrected by a fit to HSE06's own levels at 52 k-points. Near the edges the fit misses a point that is left out of it by about 2 meV, on average.", "The bands have a gap of 4.32 eV, against a gap of 3.29 eV in r²SCAN with spin–orbit coupling.", "Within 0.3 eV of their top, the valence bands have maxima at Γ (one valley, shared by 3 bands).", "The highest power factor is sought among the dopings of 10¹⁷ to 10²¹ per cm³ that give the coefficient the carriers' own sign, and leave the Fermi level within 0.5 eV of the gap. At 300, 600 and 900 K it is still rising at one of those limits."]}, "run_times": {"this_property": ["r²SCAN+SOC single point with band energies, 2 runs (10 atoms, 4×4×4 k-mesh): 18 s (bands at 4 k-points) and 28 s (bands at 20 k-points) on 4 vCPUs (Intel Xeon).", "r²SCAN+SOC single point with band energies (10 atoms, 4×4×4 k-mesh, bands at 63 k-points): 27 s on 16 vCPUs (Intel Xeon).", "Gaussian-process model of a hybrid's correction to the bands, 3 runs: 2 to 3 s each on 4 vCPUs (AMD EPYC), summing to 7 s.", "HSE06+SOC single point with band energies, 2 runs (10 atoms, 3×3×3 k-mesh, light settings): 65 s (bands at 28 k-points) and 85 s (bands at 20 k-points) on 16 vCPUs.", "BoltzTraP2, band interpolation and Boltzmann transport (10 atoms, 20 bands, 59 irreducible k-points): 12 s on 4 vCPUs (AMD EPYC).", "BoltzTraP2, band interpolation and search for valleys (10 atoms, 20 bands, 59 irreducible k-points): 4 s on 4 vCPUs (AMD EPYC).", "Together these used 52 vCPU-minutes."]}}